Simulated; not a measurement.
{"formula": "Nd2Zr2O7", "space_group": "Fd-3m", "property": "the optical frequencies, with the atoms that move in each", "method": {"name": "lattice dynamics at Γ, starting from the crystal as relaxed in B3LYP", "program": "our DFT code", "run_in": "B3LYP", "as_run": ["Our DFT code calculated the vibrations at Γ by perturbation theory in B3LYP, for the relaxed crystal. The force constants come from a coarser k-mesh than usual, and are corrected by the change that r²SCAN shows between the two."], "in_general": "The harmonic frequencies at the zone centre of the primitive cell are calculated in the ground state's own method and magnetic order, for a metal or an insulator. They leave out the longitudinal shift, anharmonicity and the rest of the zone, so they can't show that a crystal is stable. Against 15 or more crystals' measurements, r²SCAN's and HSE06's highest frequency was typically 2 or 3% off, more if soft. Our DFT code gives the force constants, or VASP the forces on displaced atoms, from which our own scripts take them. The scripts impose the crystal's symmetry and the acoustic sum rule, and find the modes.", "caveats": ["Our PAW files hold the 4f electrons of Nd in the core, as those of a trivalent ion, so its 4f moments and levels are left out unless a method treats that shell by name."]}, "notes": ["Our DFT code calculated the vibrations at Γ by perturbation theory in B3LYP, for the relaxed crystal. The force constants come from a coarser k-mesh than usual, and are corrected by the change that r²SCAN shows between the two."], "structure": {"origin_choice": 2, "cell": {"a": 10.783}, "sites": [["Nd", "16c", 0, 0, 0], ["Zr", "16d", 0.5, 0.5, 0.5], ["O", "8a", 0.125, 0.125, 0.125], ["O", "48f", 0.4167, 0.125, 0.125]], "relaxed_in": "B3LYP", "starting_structure": "a measured one from the Crystallography Open Database"}, "values": {"lowest_optical_vibration_at_Γ_in_cm⁻¹": 31, "highest_vibration_at_Γ_without_the_longitudinal_shift_in_cm⁻¹": 747}, "notes_on_the_results": {"notes": ["Optical vibrations at Γ in cm⁻¹, each with the element that has the largest share of its kinetic energy: 31 (×3, 99% Nd), 77 (×2, 93% Nd), 87 (×3, 50% Nd), 123 (×3, 75% Nd), 133 (×3, 95% Zr), 134 (×2, 65% O), 192 (×3, 51% Zr), 220 (×3, 91% O), 232 (71% Nd), 242 (×3, 100% O), 283 (×3, 96% O), 293 (80% Zr), 296 (×3, 100% O), 314 (×2, 100% O), 320 (×3, 52% Zr), 368 (81% O), 378 (×3, 92% O), 382 (×2, 60% Zr), 406 (×3, 100% O), 489 (100% O), 493 (×3, 89% O), 527 (×3, 100% O), 544 (×3, 100% O), 554 (×3, 99% O), 747 (×3, 100% O). In a polar crystal these are the transverse frequencies.", "Each element's frequency in cm⁻¹, if one of its atoms moved in every primitive cell, all in step, with the other atoms held, as a root mean square over sites and directions: Nd 135, Zr 235 and O 423. The root mean square of all the frequencies at Γ, with the three acoustic ones as zero, is 356 cm⁻¹."]}, "run_times": {"this_calculation": ["Our DFT code, B3LYP DFPT Γ-point phonons with their ground state (22 atoms, 16 k-points): 11 min on 16 vCPUs (Intel Xeon).", "Our DFT code, r²SCAN DFPT Γ-point phonons with their ground state, 2 runs (22 atoms): 79 s (16 k-points) and 3.2 min (3×3×3 k-mesh) on 16 vCPUs (AMD EPYC).", "Together these used 4.1 vCPU-hours."]}}